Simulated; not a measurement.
{"formula": "K6Si2O7", "space_group": "P2_1/c", "property": "point defect", "of": {"defect": "K vacancy", "site": ["K", "4e", 0.4708, 0.149, 0.0857]}, "method": {"name": "r²SCAN supercell at one k-point, searched from several starting structures in PBEsol, corrected for its size, and set against HSE06's band edges", "program": "VASP 6.6.1, with our DFT code for the band edges and the permittivity, and pydefect 0.10.1 for the correction", "known_error": "This sort of defect wasn't checked systematically, but donors' levels deeper than 0.1 eV were 0.4 eV from measured ones on average, and anion vacancies' 0.6 eV, and localised holes were up to 0.8 eV too deep; formation energies were 0.5 eV off for Schottky and Frenkel pairs, nearly all in halides, and a like calculation of neutral oxygen vacancies was 0.8 eV off."}, "notes": ["The remaining notes are on the crystal's structure and ground state.", "The gap in r²SCAN is typically 20 to 30% too narrow, by our tests."], "caution": "Some of these results are doubtful; see the notes after them.", "structure": {"cell": {"a": 6.436, "b": 8.87, "c": 10.855, "beta": 124.88}, "sites": [["K", "4e", 0.1028, 0.2179, 0.2224], ["K", "4e", 0.2931, 0.5262, 0.0454], ["K", "4e", 0.4708, 0.149, 0.0857], ["Si", "4e", 0.174, 0.636, 0.6263], ["O", "2a", 0, 0, 0], ["O", "4e", 0.0054, 0.2147, 0.4346], ["O", "4e", 0.2391, 0.5818, 0.7878], ["O", "4e", 0.4279, 0.6589, 0.6287]], "relaxed_in": "r²SCAN", "starting_structure": "a measured one from the Crystallography Open Database"}, "values": {"host_band_gap_eV": 5.25, "stable_charges": [0, -1], "further_charges_may_be_stable": true, "transition_levels": [{"charges": "0/-1", "above_valence_band_eV": 1.57, "below_conduction_band_eV": 3.68, "kind": "hole localised at the defect"}], "formation_energy_with_fermi_level_at_valence_band_top_eV": {"0": 0.93, "-1": 2.5}, "formation_energy_with_fermi_level_in_mid_gap_eV": -0.12, "growth_for_these_energies": {"favours_the_defect": "most", "chemical_potentials_from_elements_at_0_K_eV": {"K": -1.99}, "in_equilibrium_with": ["O₂ gas at 1000 K and 1 bar", "solid K₂SiO₃ (structure by analogy)"]}, "opposite_growth": {"chemical_potentials_from_elements_at_0_K_eV": {"K": 0.0}, "in_equilibrium_with": ["elemental K"], "adds_to_formation_energy_eV": 1.99}, "unpaired_electrons": {"0": 1, "-1": 0}, "capture_of_a_carrier": {"charge_before": 0, "captures": "electron", "zero_phonon_line_eV": 3.68, "relaxation_energy_eV": 1.26, "mean_phonon_energy_meV": 65, "huang_rhys_factor": 19.4, "classical_barrier_to_nonradiative_capture_eV": 1.16, "emission_peak_if_radiative_eV": 2.42, "emission_width_at_300_K_eV": 0.73}}, "ground_state": {"method": "r²SCAN", "program": "our DFT code", "energy_above_hull_meV_per_atom": 0, "magnetic_order": "none"}, "notes_on_the_results": {"notes": ["Charges from +1 to −1 were calculated, in a supercell of 60 atoms whose images lie 10.9 Å apart. There, at one mean-value k-point, away from Γ, VASP relaxed 13 defect structures with PBEsol, and then, with r²SCAN, the best at each charge that the defect held. A relaxation stops, often at its first step in the second functional, once it is predicted to gain under 4 meV more in the first or 8 meV in the second, and that gain is counted. One that runs out of steps may have up to 50 meV left. The size correction (after Kumagai and Oba) uses a static permittivity of 6.3 to 7.8 by axis. Of three sites it is on the one that is lowest at a charge of −1, by 0.39 and 0.41 eV in PBEsol. Its other charges were started only there, and on another site its levels may differ.", "Aligned by the mean electrostatic potential, HSE06's valence-band top lies 0.78 eV below r²SCAN's, and its conduction-band bottom 0.22 eV above r²SCAN's, whose gap is 4.24 eV with the supercell's settings. Unless it is said below, a deep level stays put while those edges move, so its depth changes by that edge's shift.", "At the level (0/−1) the hole is localised on a pair of O that were 2.67 Å apart. Its energy is taken from the orbital that it empties, in the distorted cell with that orbital filled, since r²SCAN would spread it out, and moves with the valence-band top from r²SCAN to HSE06. It isn't known whether the defect can turn positive, since no starting structure put a second hole into the first one's distortion.", "At a charge of −1, its 6 nearest O (at first 2.74 to 3.26 Å away) move by up to 0.3 Å outwards and 0.1 Å inwards, and its nearest Si (at first 3.23 Å away) moves about 0.05 Å outwards. At a charge of 0 the defect has the localised hole. It is shared by two O, which close from 2.67 to 2.40 Å and hold 46% of its orbital each.", "At a charge of 0 the defect can capture an electron from the conduction-band bottom, which frees 3.68 eV. The atoms then move, by 2.9 amu^½ Å in mass-weighted distance, and give 1.26 eV to phonons, so the emission peaks at 2.42 eV. Of that relaxation, 0.49 eV is the correction for the cell's size, mostly for the ions' polarisation beyond it. The motion and its forces are only those within the cell. By the forces that set off that motion, the phonons' mean energy is 65 meV, and so the Huang–Rhys factor is 19. That makes the band 0.68 eV wide at half its height in the cold, and 0.73 eV at 300 K. The two states' parabolas cross 1.2 eV up, which is the classical barrier to capture without light. Any error in HSE06's gap passes into these energies. Stiff modes rule the phonons' mean energy, so the Huang–Rhys factor is a lower bound. In our tests in GaN, this method's emission peaks were 0.15 to 0.9 eV too low.", "By this method a hole also traps itself in the perfect crystal, by 0.83 eV, so no more than the rest of its depth binds it to the defect.", "O₂ is taken as no richer than at 1000 K and 1 bar, and all else is at 0 K. With the Fermi level less than 2.75 eV below the conduction-band bottom its energy is below zero, so it would form until it had pushed the Fermi level back.", "HSE06 often makes so wide a gap too narrow, by a few tenths of an eV or, in the widest, by over 2 eV, so levels may lie further from one edge or both than is given, and one just inside the true gap may be missed. The edges' error also passes into the formation energies of charged states, and of those with a shallow or localised carrier."]}, "run_times": {"this_property": ["Our DFT code, r²SCAN single point (30 atoms, 24 k-points): 13 s on 4 vCPUs (AMD EPYC).", "Our DFT code, HSE06 single point (30 atoms, 12 k-points): 91 s on 16 vCPUs (AMD EPYC).", "Our DFT code, r²SCAN single point with band energies (30 atoms, 40 k-points, bands at 4 k-points): 10 s on 16 vCPUs (AMD EPYC).", "Our DFT code, r²SCAN DFPT Γ-point phonons, permittivity and Born charges with their ground state (30 atoms, 24 k-points, further k-points of its own for the field's response): 84 s on 16 vCPUs (AMD EPYC).", "pydefect, finite-size charge corrections, 21 runs: 2 to 3 s each on 4 vCPUs (Intel Xeon), summing to 44 s.", "Its runs, timed or not, include those on the perfect crystal, and any on an element, but not those behind its hull of competing phases."]}}